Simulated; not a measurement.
{"film": "organosilicate glass (SiCOH) with CH₂ as a quarter of its bridges", "guest": "Bi", "method": "Plane-wave PAW DFT in our DFT code, at Γ, in fixed periodic cells with one added atom of the guest. Many starts were proposed by a learned potential, and r²SCAN found every structure here, with a cutoff of 330 eV, coarse grids and a held total spin. Energies are single points at those structures, with a free spin and the program's search for lower electronic states, in r²SCAN, r²SCAN+rVV10 and PBEsol at 570 eV, and in HSE06 and DD-PBE0 at 510 eV. (The cutoffs are smooth, and the program's warnings quote their upper ends, 10% higher.) Another method may prefer another site, spin or path than r²SCAN's. DD-PBE0 is PBE0 with 1/ε∞ of exact exchange, here 0.44. A full shell with a wide gap was tested for a magnetic state only in r²SCAN. There is no spin–orbit coupling, and no thermal or zero-point term. A cell's highest filled and lowest empty Kohn–Sham levels are given where they lie at the guest, shifted for its images, which can put them outside the gap.", "cells": "The film is modelled by 5 periodic cells, with no surface, which were chosen from 12 for a low energy and a wide gap. Each was built from chosen groups, with no dangling bond, by Wooten, Winer and Weaire's bond switching on our own rough springs, at a chosen 1.75 g/cm³, so its chemistry is assumed, and a deposited film has more defects. The learned potential PET-MAD-S 1.6 then relaxed each, with or without a brief anneal, and kept whichever of 50 or more local disturbances lowered it, and r²SCAN+rVV10 relaxed it to zero stress. This record uses 3 of them.", "check_against_measurements": "We found no measured energy of solution or charge level to check these against. Ten ions' bonds in silica, two silicate glasses and As₂Se₃ were a mean of 3.7% from those in X-ray absorption, and mostly too long, which missed our mark of 3%. The measured ions have compensating charges nearby, which these lack, and six are in a glass of another composition.", "known_errors": "Cells scatter by a median 0.14 eV, and in 10 trials another seed's first search moved the stablest energy by a mean of 0.15 eV (each about 6% of a typical one), and at worst by 0.65 eV. In cells four times as large, 9 energies at charge +1 moved by a mean of 0.02 eV (about 1%), 16 at +2 by 0.10 eV (2%), and 10 at higher charges by 0.25 eV (5%), and at worst by 0.53 eV. About a tenth of charged sites have a potential that is centred away from the guest, and can be further off. VASP's r²SCAN, at the same structures, differed from 21 energies of solution by a mean of 0.04 eV (1.5%). A search twice as hard found a site over 0.1 eV lower for 16 of 81 charges, and ended that much higher for 3. Real films have rarer and deeper sites, and other defects, than a few small cells do, and their density may differ.", "film_alone": {"atoms_in_a_cell": {"Si": 32, "C": 16, "O": 48, "H": 32}, "density_g_per_cm3": 1.85, "r²SCAN_permittivity_at_Γ_as_a_median_of_three_cells": {"static": 3.51, "optical": 2.25}, "gap_at_Γ_eV": {"r²SCAN": 5.6, "r²SCAN+rVV10": 5.43, "PBEsol": 5.04, "HSE06": 6.34, "DD-PBE0": 8.67}}, "definitions": "An energy of solution is that of moving one atom from its own crystal (rhombohedral Bi, relaxed in each semilocal method on a dense mesh), or from the vacuum, to the lowest site found in a cell. Any electrons go to or from the middle of that method's gap. A real contact sets another Fermi level, and each eV higher adds the charge × 1 eV, so a negative energy needn't mean that the metal dissolves. A charge is the whole cell's, and needn't be the guest's oxidation state. Its images are corrected by Kumagai and Oba's scheme. Charges from −1 to +3 were tried. A learned potential relaxed over 100 starts in a cell, in its voids and its bonds, and at each charge r²SCAN relaxed the lowest few and some others. The guest replaces no atom, so a slow reaction with the film could end lower. A charge has values only if r²SCAN leaves no loose electron, hole or spin in the film in at least half of the cells, though the film's own bonds may take up or give a pair of electrons. A level under 0 or over the gap lies in a band. Two of the film's atoms count as bonded up to 0.33 Å over their covalent radii's sum, unless both are Si, Ge, B or P and they share two or more N, O or C neighbours. A bond is listed as broken or made only if their distance also changes by over 0.5 Å, and a metal's contacts with metals, Si or Ge aren't listed.", "stablest_charge_at_mid-gap": {"r²SCAN": "0", "r²SCAN+rVV10": "0", "PBEsol": "0", "HSE06": "0", "DD-PBE0": "0"}, "its_mean_energy_of_solution_eV": {"from_its_crystal": {"r²SCAN": 2.16, "r²SCAN+rVV10": 2.07, "PBEsol": 2.7}, "from_the_free_atom": {"r²SCAN": -0.12, "r²SCAN+rVV10": -0.47, "PBEsol": -0.2, "HSE06": 0.08, "DD-PBE0": 0.13}}, "references'_moments_μB": {"the_free_atom": 3.0}, "mean_charge_levels_over_the_valence_edge_eV": {"r²SCAN": {"+3/+2": -0.69, "+2/+1": 0.45, "+1/0": 1.89, "0/−1": 4.29}, "r²SCAN+rVV10": {"+3/+2": -0.69, "+2/+1": 0.48, "+1/0": 1.93, "0/−1": 4.22}, "PBEsol": {"+3/+2": -0.59, "+2/+1": 0.4, "+1/0": 2.1, "0/−1": 3.54}, "HSE06": {"+3/+2": -0.05, "+2/+1": 1.01, "+1/0": 2.48, "0/−1": 4.91}, "DD-PBE0": {"+3/+2": 1.14, "+2/+1": 2.28, "+1/0": 3.73, "0/−1": 6.34}}, "methods_agree_on": {"the_stablest_charge": true, "the_sign_from_its_crystal": true, "the_sign_from_the_free_atom": false}, "by_charge": {"−1": {"mean_from_its_crystal_eV": {"r²SCAN": 3.65, "r²SCAN+rVV10": 3.58, "PBEsol": 3.73}, "mean_from_the_free_atom_eV": {"r²SCAN": 1.37, "r²SCAN+rVV10": 1.03, "PBEsol": 0.82, "HSE06": 1.82, "DD-PBE0": 2.13}, "r²SCAN_lowest_sites": {"cell 1": {"from_its_crystal_eV": 3.63, "charge_correction_in_that_eV": 0.48, "film's_bonds_changed": {"broken": {"C–H": 1}}, "neighbours_Å": "H 1.81, C 2.36", "guest's_Bader_charge_e": 0.11, "cell's_moment_μB": 0, "highest_filled_level": {"over_the_film's_valence_edge_eV": 4.67, "share_on_the_guest": 0.55}, "atoms_within_3.6_Å_of_the_guest_xyz": "H -1.16 1.37 -0.22; C 1.90 1.32 0.44; H 2.41 0.69 1.18; H 0.21 -2.40 -1.41; H -2.24 -0.70 -1.61; H 0.17 -3.14 0.17; H 1.29 -0.47 2.91; C -0.21 -3.24 -0.84; Si 1.34 2.78 1.35; H -0.39 2.64 -2.17; Si 3.10 1.53 -0.91; O 0.06 3.51 0.70"}, "cell 2": {"from_its_crystal_eV": 3.72, "charge_correction_in_that_eV": 0.47, "film's_bonds_changed": {"broken": {"C–H": 1}}, "neighbours_Å": "H 1.80, C 2.35", "guest's_Bader_charge_e": 0.13, "cell's_moment_μB": 0, "highest_filled_level": {"over_the_film's_valence_edge_eV": 4.64, "share_on_the_guest": 0.52}, "atoms_within_3.6_Å_of_the_guest_xyz": "H -0.08 -0.46 1.74; C -0.92 -2.11 -0.47; H -1.10 -2.07 -1.55; H -2.68 0.71 -0.54; H -0.14 2.07 2.16; H 1.24 1.09 2.53; H 2.09 2.19 0.04; Si 0.51 -3.22 -0.22; H 2.33 -0.42 2.44; O 1.31 -2.99 1.21; C 0.78 2.05 2.78; H 1.29 -2.34 -2.35; Si -2.49 -2.57 0.31"}, "cell 3": {"from_its_crystal_eV": 3.6, "charge_correction_in_that_eV": 0.48, "film's_bonds_changed": {"broken": {"C–H": 1}}, "neighbours_Å": "H 1.80, C 2.35", "guest's_Bader_charge_e": 0.11, "cell's_moment_μB": 0, "highest_filled_level": {"over_the_film's_valence_edge_eV": 4.76, "share_on_the_guest": 0.52}, "atoms_within_3.6_Å_of_the_guest_xyz": "H 1.70 -0.61 0.13; C -0.31 -0.83 -2.17; H -1.81 2.05 -0.38; H -1.21 -0.29 -2.48; H 0.63 -1.89 1.94; H 2.22 0.85 2.25; H -1.55 1.60 2.40; H -1.86 -1.86 1.96; H 0.83 1.76 2.80; Si 1.03 -0.24 -3.25; Si -0.72 -2.60 -2.35; O 2.51 -0.35 -2.54"}}}, "0": {"mean_from_its_crystal_eV": {"r²SCAN": 2.16, "r²SCAN+rVV10": 2.07, "PBEsol": 2.7}, "mean_from_the_free_atom_eV": {"r²SCAN": -0.12, "r²SCAN+rVV10": -0.47, "PBEsol": -0.2, "HSE06": 0.08, "DD-PBE0": 0.13}, "r²SCAN_lowest_sites": {"cell 1": {"from_its_crystal_eV": 2.15, "film's_bonds_changed": "none", "neighbours_Å": "none (the nearest is H at 3.41)", "guest's_Bader_charge_e": 0.08, "cell's_moment_μB": 3.0, "guest's_Hirshfeld_moment_μB": 2.65, "highest_filled_level": {"over_the_film's_valence_edge_eV": 2.0, "share_on_the_guest": 0.81}, "lowest_empty_level": {"over_the_film's_valence_edge_eV": 4.27, "share_on_the_guest": 0.74}, "atoms_within_3.6_Å_of_the_guest_xyz": "H -0.16 -2.16 2.64"}, "cell 2": {"from_its_crystal_eV": 2.21, "film's_bonds_changed": {"broken": {"C–H": 1}}, "neighbours_Å": "H 1.81, C 2.32", "guest's_Bader_charge_e": 0.76, "cell's_moment_μB": 1.0, "guest's_Hirshfeld_moment_μB": 0.82, "highest_filled_level": {"over_the_film's_valence_edge_eV": 1.88, "share_on_the_guest": 0.65}, "lowest_empty_level": {"over_the_film's_valence_edge_eV": 3.65, "share_on_the_guest": 0.61}, "atoms_within_3.6_Å_of_the_guest_xyz": "H -1.31 0.31 1.21; C -0.52 -2.26 0.05; H -0.74 -2.43 1.11; H 0.69 1.26 2.44; O 1.95 -2.41 -1.32; Si -2.05 -2.53 -0.94; O 1.80 -0.31 -2.86; O -3.01 -1.25 -1.17; Si 0.88 -3.33 -0.49"}, "cell 3": {"from_its_crystal_eV": 2.12, "film's_bonds_changed": "none", "neighbours_Å": "none (the nearest is H at 3.42)", "guest's_Bader_charge_e": 0.08, "cell's_moment_μB": 3.0, "guest's_Hirshfeld_moment_μB": 2.6, "highest_filled_level": {"over_the_film's_valence_edge_eV": 1.3, "share_on_the_guest": 0.73}, "lowest_empty_level": {"over_the_film's_valence_edge_eV": 3.63, "share_on_the_guest": 0.7}, "atoms_within_3.6_Å_of_the_guest_xyz": "H 1.37 -0.01 -3.13; H -1.78 -1.71 2.49; H 2.67 0.74 -2.19; H -3.16 1.59 0.11; H -2.32 1.40 2.32"}}}, "+1": {"mean_from_its_crystal_eV": {"r²SCAN": 3.07, "r²SCAN+rVV10": 2.86, "PBEsol": 3.12}, "mean_from_the_free_atom_eV": {"r²SCAN": 0.79, "r²SCAN+rVV10": 0.32, "PBEsol": 0.22, "HSE06": 0.77, "DD-PBE0": 0.74}, "r²SCAN_lowest_sites": {"cell 1": {"from_its_crystal_eV": 2.98, "charge_correction_in_that_eV": 0.45, "film's_bonds_changed": {"broken": {"C–H": 1}}, "neighbours_Å": "H 1.79, C 2.29, O 2.42", "guest's_Bader_charge_e": 1.39, "cell's_moment_μB": 0, "lowest_empty_level": {"over_the_film's_valence_edge_eV": 2.69, "share_on_the_guest": 0.52}, "atoms_within_3.6_Å_of_the_guest_xyz": "H -0.34 1.63 0.64; C -1.88 0.01 -1.29; O -0.94 -0.53 2.17; O 0.11 1.76 -2.11; H -1.78 -0.88 -1.91; O 2.75 0.88 0.96; Si -1.53 1.55 -2.30; O 1.51 -0.39 2.88; O -3.24 0.31 1.17; Si -3.52 0.01 -0.42; Si -2.61 -0.58 2.34; Si 0.04 -0.32 3.57; O 2.31 2.58 -0.95"}, "cell 2": {"from_its_crystal_eV": 3.05, "charge_correction_in_that_eV": 0.41, "film's_bonds_changed": {"broken": {"Si–C": 1}}, "neighbours_Å": "C 2.25, O 2.50, Si 2.72", "guest's_Bader_charge_e": 0.92, "cell's_moment_μB": 0, "highest_filled_level": {"over_the_film's_valence_edge_eV": -0.3, "share_on_the_guest": 0.36}, "lowest_empty_level": {"over_the_film's_valence_edge_eV": 2.42, "share_on_the_guest": 0.55}, "atoms_within_3.6_Å_of_the_guest_xyz": "C 2.23 -0.30 0.04; O -0.57 -1.53 1.89; Si 0.11 2.30 1.45; H 2.44 -1.36 0.06; H 2.66 0.20 0.91; O 1.63 1.67 -1.77; Si 2.72 0.47 -1.55; O 0.78 -3.19 0.42; H -2.17 2.49 0.57; C -1.68 2.65 1.54; Si 0.50 -2.85 1.99; O -2.54 0.07 2.54; O 0.81 3.46 0.55"}, "cell 3": {"from_its_crystal_eV": 3.18, "charge_correction_in_that_eV": 0.43, "film's_bonds_changed": "none", "neighbours_Å": "O 2.48, O 2.59", "guest's_Bader_charge_e": 0.83, "cell's_moment_μB": 2.0, "guest's_Hirshfeld_moment_μB": 1.58, "highest_filled_level": {"over_the_film's_valence_edge_eV": 0.53, "share_on_the_guest": 0.68}, "lowest_empty_level": {"over_the_film's_valence_edge_eV": 2.15, "share_on_the_guest": 0.69}, "atoms_within_3.6_Å_of_the_guest_xyz": "O 2.39 -0.06 0.65; O -2.59 -0.08 -0.12; O 0.83 3.03 -0.24; O 2.17 -2.23 -0.90; H -1.23 -1.56 -2.57; Si -3.10 -0.13 1.46; O -1.18 -3.19 0.49; O -2.39 1.12 2.20; Si 3.06 -1.56 0.27; O 1.89 2.23 2.00; Si 2.84 0.92 2.00"}}}, "+2": {"mean_from_its_crystal_eV": {"r²SCAN": 5.42, "r²SCAN+rVV10": 5.1, "PBEsol": 5.24}, "mean_from_the_free_atom_eV": {"r²SCAN": 3.14, "r²SCAN+rVV10": 2.56, "PBEsol": 2.34, "HSE06": 2.93, "DD-PBE0": 2.8}, "r²SCAN_lowest_sites": {"cell 1": {"from_its_crystal_eV": 5.31, "charge_correction_in_that_eV": 1.62, "film's_bonds_changed": "none", "neighbours_Å": "O 2.35, O 2.35, O 2.47", "guest's_Bader_charge_e": 1.44, "cell's_moment_μB": 1.0, "guest's_Hirshfeld_moment_μB": 0.73, "highest_filled_level": {"over_the_film's_valence_edge_eV": -0.69, "share_on_the_guest": 0.61}, "lowest_empty_level": {"over_the_film's_valence_edge_eV": 1.01, "share_on_the_guest": 0.61}, "atoms_within_3.6_Å_of_the_guest_xyz": "O -0.18 -2.01 1.21; O 1.41 1.83 0.48; O -1.32 -0.74 -1.95; H -1.90 1.75 -0.75; O 0.55 0.98 2.70; C -1.35 2.06 -1.65; H -0.47 2.64 -1.34; O 0.12 -2.70 -1.30; Si -1.01 0.67 -2.83; O 0.55 0.44 -3.18; Si 0.47 -3.22 0.20; O -2.68 -1.38 1.29; Si 1.15 2.35 2.05; Si -1.51 -1.98 2.24; Si -1.04 -2.33 -2.38; H 2.54 -2.21 0.93; O -2.94 1.19 1.62"}, "cell 2": {"from_its_crystal_eV": 5.78, "charge_correction_in_that_eV": 1.69, "film's_bonds_changed": "none", "neighbours_Å": "O 2.30, O 2.39", "guest's_Bader_charge_e": 1.44, "cell's_moment_μB": 1.0, "guest's_Hirshfeld_moment_μB": 0.81, "highest_filled_level": {"over_the_film's_valence_edge_eV": -1.37, "share_on_the_guest": 0.68}, "lowest_empty_level": {"over_the_film's_valence_edge_eV": 0.47, "share_on_the_guest": 0.69}, "atoms_within_3.6_Å_of_the_guest_xyz": "O 1.03 -0.07 -2.05; O -1.53 1.74 -0.59; H 2.00 -1.70 0.27; H 0.56 -2.74 -0.12; C 1.53 -2.36 -0.47; O -0.57 2.55 1.56; O -1.68 0.31 -2.60; Si 1.56 -1.69 -2.21; O 2.25 2.12 -1.36; Si -1.67 1.90 -2.28; Si 1.49 1.51 -2.67; Si -1.84 2.84 0.61"}, "cell 3": {"from_its_crystal_eV": 5.17, "charge_correction_in_that_eV": 1.72, "film's_bonds_changed": "none", "neighbours_Å": "O 2.38, O 2.39, O 2.50, O 2.57", "guest's_Bader_charge_e": 1.48, "cell's_moment_μB": 1.0, "guest's_Hirshfeld_moment_μB": 0.73, "highest_filled_level": {"over_the_film's_valence_edge_eV": -0.92, "share_on_the_guest": 0.59}, "lowest_empty_level": {"over_the_film's_valence_edge_eV": 0.77, "share_on_the_guest": 0.59}, "atoms_within_3.6_Å_of_the_guest_xyz": "O 1.32 1.41 -1.39; O 0.97 -1.97 -0.93; O -1.57 0.43 1.90; O -0.99 2.23 -0.82; H -1.75 -2.05 -0.86; O 0.80 0.46 2.84; H -0.44 -2.35 2.00; Si 0.24 2.61 -1.87; H 1.31 -2.46 1.73; Si 0.18 -3.34 -0.20; C 0.36 -3.00 1.63; Si -0.71 0.86 3.26; H -3.40 0.26 -0.80; Si 2.93 0.98 -1.78; Si 2.48 -1.98 -1.68"}}}, "+3": {"mean_from_its_crystal_eV": {"r²SCAN": 8.9, "r²SCAN+rVV10": 8.51, "PBEsol": 8.34}, "mean_from_the_free_atom_eV": {"r²SCAN": 6.62, "r²SCAN+rVV10": 5.96, "PBEsol": 5.44, "HSE06": 6.15, "DD-PBE0": 6.0}, "r²SCAN_lowest_sites": {"cell 1": {"from_its_crystal_eV": 8.71, "charge_correction_in_that_eV": 3.85, "film's_bonds_changed": "none", "neighbours_Å": "O 2.34, O 2.36, O 2.42, O 2.42, O 2.50", "guest's_Bader_charge_e": 2.09, "cell's_moment_μB": 0, "lowest_empty_level": {"over_the_film's_valence_edge_eV": 0.13, "share_on_the_guest": 0.54}, "atoms_within_3.6_Å_of_the_guest_xyz": "O -1.33 1.78 -0.73; O 0.56 0.79 2.15; O 1.42 0.37 -1.92; O 0.93 2.22 0.22; O -1.75 0.06 1.79; O 2.78 -0.41 0.09; O -0.80 -2.42 -1.26; Si -0.14 2.97 -0.81; Si 2.60 -0.79 -1.50; O -3.09 -0.03 -0.32; O 1.74 -2.16 -1.47; Si -0.77 0.36 3.09; Si 1.33 2.27 1.86; Si -3.03 -0.82 1.11; Si -3.05 1.55 -0.78; Si 0.44 -2.69 -2.30"}, "cell 2": {"from_its_crystal_eV": 9.19, "charge_correction_in_that_eV": 3.57, "film's_bonds_changed": {"broken": {"Si–C": 1}, "made": {"Si–O": 1}}, "neighbours_Å": "C 2.21, O 2.31, O 2.34, O 2.44", "guest's_Bader_charge_e": 1.71, "cell's_moment_μB": 0, "lowest_empty_level": {"over_the_film's_valence_edge_eV": 0.26, "share_on_the_guest": 0.55}, "atoms_within_3.6_Å_of_the_guest_xyz": "C 1.53 -0.13 -1.59; O -0.78 1.73 -1.32; O 0.67 2.15 0.64; O -0.85 -1.09 -2.01; H 1.44 0.85 -2.07; H 2.56 -0.25 -1.30; Si 0.70 -1.39 -2.67; Si -0.19 3.08 -0.47; O -3.00 -1.36 -0.57; H -0.54 -2.39 2.34; Si -2.50 -0.99 -2.07; O 2.35 0.99 2.32; O 1.99 -1.56 2.50; Si 2.11 2.41 1.56"}, "cell 3": {"from_its_crystal_eV": 8.79, "charge_correction_in_that_eV": 3.84, "film's_bonds_changed": "none", "neighbours_Å": "O 2.35, O 2.37, O 2.37, O 2.58, O 2.61, O 2.61", "guest's_Bader_charge_e": 2.07, "cell's_moment_μB": 0, "lowest_empty_level": {"over_the_film's_valence_edge_eV": -0.64, "share_on_the_guest": 0.52}, "atoms_within_3.6_Å_of_the_guest_xyz": "O 1.13 1.42 -1.50; O 0.50 -1.91 -1.30; O 0.33 0.59 2.27; O -2.03 0.31 1.56; O -1.27 2.01 -1.07; O 2.25 -0.52 1.23; H -0.87 -2.40 1.66; H 0.89 -2.57 1.38; H -2.26 -2.04 -1.10; Si -1.21 0.84 2.90; Si -0.06 2.51 -2.10; C -0.09 -3.05 1.24; Si 1.80 -0.06 2.80; Si -0.30 -3.34 -0.59; Si 1.93 -1.97 -2.22; Si 2.61 0.95 -2.25"}}}}, "run_times": ["the guest's starting places, by geometry alone, 3 runs: 21 to 22 s each on 4 vCPUs (Intel Xeon).", "relaxations with a learned potential, and not DFT, 30 runs (129 atoms): 3 to 30 s each on one shared H100.", "relaxations at each charge, in r²SCAN at the searches' cutoff, in our DFT code, 3 runs (129 atoms): 2,855 to 6,085 s each on 8 vCPUs (AMD EPYC, Intel Xeon).", "single points in r²SCAN, then r²SCAN+rVV10, then PBEsol, with the search for lower states, in our DFT code, 18 runs (128 to 129 atoms): 62 to 512 s each on 8 vCPUs (AMD EPYC, Intel Xeon).", "single points in HSE06, then DD-PBE0, with the search for lower states, in our DFT code, 3 runs (128 atoms): 14 to 16 s each on one H200.", "single points in HSE06, then DD-PBE0, with the search for lower states, in our DFT code, 15 runs (129 atoms): 17 to 50 s each on one H100.", "relaxations of the film with the guest taken out, in r²SCAN at the searches' cutoff, in our DFT code, 3 runs (128 atoms): 447 to 825 s each on 4 vCPUs (AMD EPYC, Intel Xeon).", "relaxations at each charge, in r²SCAN at the searches' cutoff, in our DFT code (129 atoms): 245 s on 4 vCPUs (AMD EPYC).", "the free atom in r²SCAN, in our DFT code (1 atoms): 50 s on 8 vCPUs (AMD EPYC).", "the free atom in r²SCAN+rVV10, in our DFT code (1 atoms): 84 s on 8 vCPUs (AMD EPYC).", "the free atom in PBEsol, in our DFT code (1 atoms): 26 s on 8 vCPUs (AMD EPYC).", "the free atom in HSE06, in our DFT code (1 atoms): 40 s on 8 vCPUs (AMD EPYC).", "the free atom in DD-PBE0, in our DFT code (1 atoms): 96 s on 8 vCPUs (Intel Xeon).", "the guest's own crystal, relaxed in r²SCAN, in our DFT code (2 atoms): 26 s on 8 vCPUs (AMD EPYC).", "the guest's own crystal, relaxed in r²SCAN+rVV10, in our DFT code (2 atoms): 35 s on 8 vCPUs (AMD EPYC).", "the guest's own crystal, relaxed in PBEsol, in our DFT code (2 atoms): 16 s on 8 vCPUs (AMD EPYC)."]}